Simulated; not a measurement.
{"formula": "Y4MgRuCu2", "space_group": "R-3m", "property": "plasma frequency and Fermi velocity", "method": {"name": "r²SCAN", "program": "The DFT code and BoltzTraP2 26.3.1", "known_error": "In our tests on 28 metals, its plasma frequencies missed the measured ones by 13% in the median and were mostly too high, most of all in the magnets Fe and FeSn, at 1.7 and 2.6 times the measured."}, "notes": ["BoltzTraP2 interpolated the bands from 826 irreducible k-points. The sums over the Fermi surface are at 300 K, without spin–orbit coupling. The plasma frequency is Drude's, unscreened. All electrons are taken to have one mean free path λ, which isn't calculated. Correlations that make electrons heavier are left out."], "structure": {"cell": {"a": 4.989, "c": 24.557}, "sites": [["Y", "6c", 0, 0, 0.1334], ["Y", "6c", 0, 0, 0.3854], ["Mg", "3a", 0, 0, 0], ["Ru", "3b", 0, 0, 0.5], ["Cu", "6c", 0, 0, 0.2596]], "relaxed_in": "r²SCAN", "starting_structure": "a calculated one from the Alexandria database"}, "values": {"plasma_frequency_eV": 4.04, "rms_fermi_velocity_1e5_m_per_s": 4.43, "resistivity_times_mean_free_path_1e-16_ohm_m2": 14.1, "lowest_plasma_frequency_eV": 3.9, "highest_plasma_frequency_eV": 4.11, "resistivity_times_mean_free_path_along_best_axis_1e-16_ohm_m2": 13.7, "resistivity_times_mean_free_path_along_worst_axis_1e-16_ohm_m2": 15.0}, "ground_state": {"method": "r²SCAN", "program": "dft", "energy_above_hull_meV_per_atom": 61, "magnetic_order": "none"}, "notes_on_the_results": {"notes": ["The plasma frequency is 4.11 eV in the ab plane and 3.90 along c, with a root mean square of 4.04. On their own k-mesh, these sums have 0.70 states per eV and atom at the Fermi level.", "The resistivity times λ is 13.7 × 10⁻¹⁶ Ω m² in the ab plane and 15.0 along c, with a harmonic mean of 14.1."]}, "run_times": {"this_property": ["r²SCAN single point with band energies (8 atoms, 256 k-points, bands at 58 k-points): 14 s on 4 vCPUs (AMD EPYC).", "r²SCAN single point with band energies, 6 runs (8 atoms, 256 k-points): from 8 s (bands at 132 k-points) to 17 s (bands at 826 k-points) on 16 vCPUs (AMD EPYC), summing to 72 s.", "BoltzTraP2, band interpolation and Boltzmann transport, 4 runs (8 atoms, 5 bands): from 5 s (58 irreducible k-points) to 9 s (826 irreducible k-points) on 4 vCPUs (AMD EPYC), summing to 25 s.", "Together these used 22 vCPU-minutes."]}}